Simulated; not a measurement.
{"material": "amorphous SiO₂/largely crystalline HfO₂ with an oxide layer of 75% Ba and 25% Ta", "family": "dipole layers between amorphous silica and largely crystalline hafnia", "design": {"dopant": "Ta", "codopant": "Ba", "share": 75}, "added_cations_1e14_per_cm2": {"Ba": 5.44, "Ta": 1.81}, "method": "Learned potentials made this structure. NEP89 quenched the two films, and PET-MAD relaxed them, and then, with every mass set to 25 u, melted the middle of the stack at 5000 K, held it at 3200 K for 4.5 ps, cooled it to 1400 K in 9 ps and then to 100 K, and relaxed it. r²SCAN at 500 eV (PAW, Γ point, dipole correction) then relaxed it for up to 12 steps, towards 0.12 eV/Å. Atoms tagged 0 stayed where the potentials put them, and those tagged 2 moved as one body. The undoped stacks' and crystalline oxides' values were calculated beforehand in the DFT code, with the same PAW files. A threshold shift is the vacuum step of a blank, which is the same stack with a layer of HfO₂, less this stack's.", "check_against_measurements": "This method missed its check: for six elements, differences between mean shifts were 0.32 V off, where 0.25 was allowed and predicting no change gives 0.44. That supports a large change's direction, and not its size. The other quantities are unchecked. No measured shift was compared for Ba.", "limits": "There is no silicon channel, gate metal or fixed charge, and the layer was put at the interface by hand. The potentials have no explicit long-range electrostatics. PET-MAD's energies favour large dipoles more than r²SCAN's do, so it probably exaggerates differences between layers. The slab's free faces can set its gap. The melt's height is fixed by an assumed volume for each oxide, which the added thickness mostly repeats.", "note": "This is one small glass. Its step scatters from glass to glass by 0.6 to 1.2 V, depending on the layer, so only the mean of many is a prediction. A state's shares are as the DFT code divides it among the atoms, and another division would give other shares.", "zero_of_the_shifts": "The blank only adds HfO₂ to HfO₂, which should shift nothing, yet its vacuum step lies 0.26 ± 0.05 V from that of the stack with no layer, for an unknown cause. So the zero of these shifts is unsure by about that much, and those from the blank were mostly more negative than the measured ones.", "threshold_shift_of_all_cells_V": {"mean": -1.09, "standard_error": 0.079, "cells": 127, "mean_from_the_stack_with_no_layer": -0.825}, "r2SCAN": {"vacuum_step_hafnia_less_silica_eV": -0.384, "slab_gap_eV": 4.039, "highest_filled_state_shares": {"Si": 0.0, "O": 0.96, "Hf": 0.04, "Ba": 0.0, "Ta": 0.0}, "lowest_empty_state_shares": {"Si": 0.03, "O": 0.6, "Hf": 0.06, "Ba": 0.29, "Ta": 0.02}, "threshold_shift_V": -1.232, "largest_force_left_eV_per_angstrom": 0.074, "dopants": {"Ba": {"effective_coordination_number": 5.25, "oxygen_bond_angstrom": 2.675, "share_of_its_oxygens_on_Si": 0.31, "share_of_its_oxygens_on_Hf": 0.62}, "Ta": {"effective_coordination_number": 4.22, "oxygen_bond_angstrom": 1.88, "share_of_its_oxygens_on_Si": 0.11, "share_of_its_oxygens_on_Hf": 0.44}}, "Si_O_Si_bridges": 45, "oxygens_on_one_Si": 6, "O_O_bonds": 0}, "structure_from_the_learned_potentials": {"cell_angstrom": [10.5, 10.5, 30.0], "elements": "Si O Si O O O O O O Si O O O O Si Si O Si O Si O O O O Si O Si Si O O Si O O Si Si Si O O O Si O Si O O O Si Si Si Si O O O O O O O O O O O Si Si O O Si O O Si O O O O Hf O O O O O O O O O O O Hf Hf Hf O Hf O O O O O Hf Hf O O Hf O Hf O O O Hf O O O O Hf Hf O O Hf O O O O Hf Hf O O Hf Hf O O Hf O O Hf O O O Hf Hf O O O Hf O Hf O Hf O O Ba Ta O Ba Ba O Ta O Ba Ba O O O O O O Ba O", "tags": "1110101011001010111000011000011000001001101011011110011011100010000111001111212221121112122211122121222212112221222121112112111221111221122122221111111111111111111", "positions_angstrom": [[4.458, 10.344, 12.869], [10.348, 1.188, 10.498], [3.082, 7.977, 11.791], [9.895, 1.526, 6.325], [3.397, 5.888, 16.194], [2.95, 8.216, 5.603], [3.992, 6.733, 12.114], [3.954, 6.67, 9.028], [6.418, 3.144, 13.071], [9.947, 1.552, 12.04], [7.539, 0.433, 5.557], [5.524, 9.154, 5.528], [1.484, 7.476, 11.883], [8.316, 4.594, 7.969], [6.707, 9.078, 11.044], [4.426, 3.384, 8.851], [3.013, 3.225, 12.821], [7.223, 4.548, 9.166], [2.073, 2.415, 10.51], [0.412, 2.685, 6.868], [1.203, 8.597, 7.514], [1.874, 0.763, 8.493], [1.94, 2.366, 6.452], [7.449, 6.02, 9.857], [8.127, 6.39, 11.277], [10.326, 4.081, 6.303], [7.068, 9.426, 5.998], [8.041, 10.284, 8.598], [0.317, 2.795, 8.497], [5.707, 8.4, 9.988], [1.736, 2.772, 13.841], [9.375, 7.399, 7.549], [2.1, 6.208, 7.098], [9.219, 7.242, 5.931], [4.06, 9.236, 6.258], [2.875, 1.327, 7.303], [8.994, 2.841, 12.269], [3.12, 4.274, 8.523], [8.546, 5.795, 5.606], [7.553, 3.593, 12.063], [5.901, 9.791, 12.261], [1.636, 7.568, 6.325], [7.663, 7.896, 11.66], [5.764, 4.244, 8.498], [7.393, 3.52, 10.417], [3.396, 2.417, 11.426], [8.265, 1.59, 6.434], [4.297, 8.218, 9.255], [0.584, 6.926, 10.64], [4.489, 3.149, 10.473], [7.61, 10.11, 10.147], [0.289, 7.352, 5.398], [3.415, 0.221, 6.259], [9.779, 6.239, 11.335], [3.158, 8.695, 10.308], [9.588, 9.929, 8.262], [7.68, 5.265, 12.375], [3.954, 0.973, 11.813], [9.203, 0.23, 12.64], [7.849, 1.303, 8.012], [10.303, 8.498, 8.312], [2.657, 5.803, 8.572], [1.448, 5.974, 9.672], [7.112, 9.356, 7.63], [8.732, 4.411, 6.425], [4.313, 8.902, 7.809], [8.168, 8.371, 5.397], [1.014, 1.74, 9.508], [3.314, 9.179, 12.839], [10.49, 8.183, 9.859], [4.19, 2.051, 7.948], [7.878, 3.098, 5.932], [4.386, 10.017, 19.049], [7.819, 0.744, 20.992], [0.76, 6.006, 20.964], [2.749, 8.46, 15.669], [0.783, 4.288, 24.602], [9.653, 3.506, 18.857], [4.285, 4.289, 24.602], [0.784, 9.538, 24.603], [9.536, 1.879, 22.593], [2.036, 3.268, 18.713], [2.561, 0.491, 19.347], [7.784, 9.536, 24.602], [7.784, 9.985, 19.423], [2.684, 10.461, 15.764], [6.056, 7.293, 20.414], [4.286, 9.537, 24.602], [2.683, 7.321, 20.4], [6.035, 9.854, 22.783], [6.033, 1.881, 22.593], [9.536, 9.854, 22.782], [7.799, 8.506, 20.793], [4.489, 0.312, 14.396], [0.75, 4.688, 19.397], [2.534, 8.387, 24.173], [4.281, 7.097, 24.54], [4.142, 0.197, 17.119], [9.536, 3.137, 24.175], [4.337, 8.516, 20.513], [4.285, 5.722, 23.072], [7.787, 4.288, 24.603], [7.787, 7.095, 24.543], [4.286, 1.847, 24.549], [9.554, 7.376, 20.476], [2.534, 4.606, 22.784], [0.776, 10.022, 14.61], [9.452, 0.814, 18.919], [9.536, 4.601, 22.78], [6.035, 3.137, 24.176], [9.536, 8.386, 24.174], [0.617, 0.758, 20.876], [0.785, 7.095, 24.547], [4.286, 0.475, 23.077], [2.529, 7.133, 22.589], [4.304, 6.041, 20.874], [0.786, 1.846, 24.548], [1.175, 0.037, 17.188], [7.851, 4.669, 19.116], [0.705, 10.085, 19.094], [2.537, 1.884, 22.594], [4.464, 0.632, 20.936], [9.527, 2.145, 20.493], [2.535, 3.139, 24.177], [0.754, 3.304, 20.889], [9.382, 8.794, 18.807], [2.504, 2.159, 20.426], [6.036, 4.604, 22.784], [6.036, 7.13, 22.591], [5.949, 2.039, 20.546], [6.22, 8.835, 18.767], [2.248, 6.05, 18.801], [6.418, 6.135, 18.801], [7.786, 0.472, 23.075], [0.784, 5.724, 23.073], [7.642, 3.229, 20.498], [6.961, 3.755, 17.603], [7.785, 1.845, 24.545], [0.786, 0.474, 23.076], [9.514, 6.012, 18.928], [7.787, 5.721, 23.073], [9.538, 7.13, 22.591], [6.035, 8.387, 24.172], [2.536, 9.858, 22.785], [2.266, 1.886, 15.093], [0.513, 6.421, 14.094], [9.5, 9.932, 14.356], [8.623, 0.451, 15.643], [10.466, 2.246, 16.637], [4.856, 5.16, 13.68], [7.828, 5.963, 20.948], [2.357, 7.198, 16.996], [6.179, 0.878, 18.897], [8.399, 7.388, 16.947], [6.217, 1.486, 16.051], [0.576, 6.87, 16.617], [9.004, 8.161, 14.562], [0.936, 4.013, 14.423], [4.318, 3.117, 20.274], [0.883, 8.464, 20.368], [0.792, 1.823, 12.9], [4.386, 4.545, 18.167], [2.871, 8.462, 18.476]]}, "structure_after_r2SCAN": {"cell_angstrom": [10.5, 10.5, 30.0], "elements": "Si O Si O O O O O O Si O O O O Si Si O Si O Si O O O O Si O Si Si O O Si O O Si Si Si O O O Si O Si O O O Si Si Si Si O O O O O O O O O O O Si Si O O Si O O Si O O O O Hf O O O O O O O O O O O Hf Hf Hf O Hf O O O O O Hf Hf O O Hf O Hf O O O Hf O O O O Hf Hf O O Hf O O O O Hf Hf O O Hf Hf O O Hf O O Hf O O O Hf Hf O O O Hf O Hf O Hf O O Ba Ta O Ba Ba O Ta O Ba Ba O O O O O O Ba O", "tags": "1110101011001010111000011000011000001001101011011110011011100010000111001111212221121112122211122121222212112221222121112112111221111221122122221111111111111111111", "positions_angstrom": [[4.622, 10.309, 12.776], [10.41, 1.074, 10.477], [3.074, 8.005, 11.825], [9.895, 1.526, 6.325], [4.014, 5.481, 15.983], [2.95, 8.216, 5.603], [3.779, 6.645, 12.217], [3.954, 6.67, 9.028], [6.502, 2.931, 12.95], [10.046, 1.331, 12.051], [7.539, 0.433, 5.557], [5.524, 9.154, 5.528], [1.441, 7.644, 11.84], [8.316, 4.594, 7.969], [6.807, 8.934, 10.98], [4.426, 3.384, 8.851], [3.072, 3.104, 12.826], [7.24, 4.483, 9.168], [2.107, 2.39, 10.501], [0.412, 2.685, 6.868], [1.203, 8.597, 7.514], [1.874, 0.763, 8.493], [1.94, 2.366, 6.452], [7.468, 5.918, 9.912], [8.215, 6.25, 11.308], [10.326, 4.081, 6.303], [7.068, 9.426, 5.998], [8.041, 10.284, 8.598], [0.317, 2.795, 8.497], [5.825, 8.258, 9.902], [1.891, 2.455, 13.863], [9.375, 7.399, 7.549], [2.1, 6.208, 7.098], [9.219, 7.242, 5.931], [4.06, 9.236, 6.258], [2.875, 1.327, 7.303], [9.08, 2.624, 12.235], [3.12, 4.274, 8.523], [8.546, 5.795, 5.606], [7.66, 3.402, 11.992], [5.985, 9.658, 12.151], [1.636, 7.568, 6.325], [7.734, 7.765, 11.661], [5.764, 4.244, 8.498], [7.484, 3.389, 10.346], [3.446, 2.357, 11.402], [8.265, 1.59, 6.434], [4.365, 8.194, 9.248], [0.59, 6.951, 10.645], [4.508, 3.158, 10.469], [7.676, 10.032, 10.144], [0.289, 7.352, 5.398], [3.415, 0.221, 6.259], [9.858, 6.131, 11.308], [3.304, 8.718, 10.353], [9.588, 9.929, 8.262], [7.791, 5.071, 12.356], [4.073, 0.925, 11.728], [9.373, -0.019, 12.657], [7.849, 1.303, 8.012], [10.303, 8.498, 8.312], [2.657, 5.803, 8.572], [1.477, 6.007, 9.687], [7.112, 9.356, 7.63], [8.732, 4.411, 6.425], [4.313, 8.902, 7.809], [8.168, 8.371, 5.397], [1.024, 1.73, 9.507], [3.412, 9.206, 12.856], [10.428, 8.164, 9.854], [4.19, 2.051, 7.948], [7.878, 3.098, 5.932], [5.055, 9.57, 18.864], [8.502, 0.275, 20.794], [1.476, 5.531, 20.762], [3.341, 8.073, 15.49], [1.494, 3.83, 24.409], [10.345, 3.038, 18.696], [4.996, 3.831, 24.409], [1.495, 9.08, 24.41], [10.247, 1.421, 22.4], [2.78, 2.828, 18.555], [3.249, 0.039, 19.176], [8.496, 9.078, 24.409], [8.471, 9.512, 19.231], [3.173, 10.071, 15.618], [6.743, 6.842, 20.214], [4.997, 9.079, 24.41], [3.363, 6.855, 20.221], [6.746, 9.396, 22.59], [6.744, 1.423, 22.4], [10.247, 9.396, 22.589], [8.484, 8.041, 20.596], [4.846, 0.226, 14.289], [1.457, 4.205, 19.207], [3.245, 7.929, 23.98], [4.992, 6.639, 24.347], [4.707, -0.273, 16.929], [10.247, 2.679, 23.982], [5.013, 8.06, 20.302], [4.996, 5.264, 22.879], [8.498, 3.83, 24.41], [8.498, 6.637, 24.35], [4.997, 1.389, 24.357], [10.246, 6.899, 20.28], [3.246, 4.148, 22.591], [1.115, 9.576, 14.521], [10.135, 0.342, 18.77], [10.247, 4.143, 22.587], [6.746, 2.679, 23.983], [10.247, 7.928, 23.981], [1.323, 0.3, 20.7], [1.496, 6.637, 24.354], [4.997, 0.017, 22.884], [3.24, 6.675, 22.396], [5.006, 5.582, 20.653], [1.497, 1.388, 24.356], [1.768, -0.384, 17.06], [8.558, 4.206, 18.953], [1.399, 9.612, 18.97], [3.248, 1.426, 22.402], [5.164, 0.182, 20.741], [10.224, 1.685, 20.329], [3.246, 2.681, 23.984], [1.459, 2.838, 20.706], [10.086, 8.32, 18.65], [3.226, 1.711, 20.243], [6.747, 4.146, 22.592], [6.747, 6.672, 22.398], [6.659, 1.572, 20.353], [6.901, 8.36, 18.571], [2.915, 5.615, 18.583], [7.147, 5.693, 18.597], [8.497, 0.014, 22.882], [1.496, 5.266, 22.88], [8.345, 2.767, 20.335], [7.65, 3.24, 17.479], [8.496, 1.387, 24.352], [1.498, 0.016, 22.883], [10.209, 5.546, 18.722], [8.498, 5.263, 22.88], [10.249, 6.672, 22.398], [6.746, 7.929, 23.98], [3.247, 9.4, 22.593], [2.524, 1.464, 14.957], [1.147, 6.002, 13.952], [9.868, 9.39, 14.195], [8.976, -0.386, 15.658], [10.766, 1.657, 16.524], [5.08, 5.008, 13.552], [8.535, 5.498, 20.75], [2.974, 6.792, 16.825], [6.841, 0.402, 18.688], [8.998, 6.969, 16.778], [6.718, 1.033, 15.965], [1.204, 6.502, 16.432], [9.521, 7.571, 14.257], [1.055, 3.594, 14.59], [5.047, 2.665, 20.077], [1.577, 7.998, 20.234], [0.912, 1.592, 12.871], [5.076, 4.136, 18.007], [3.488, 8.035, 18.303]]}, "run_times": ["melt and quench of 2 cells with the learned potential PET-MAD, 64 runs (163 atoms): 2,052 to 5,131 s each on 4 vCPUs (AMD EPYC, Intel Xeon).", "r²SCAN relaxation, 128 runs (163 atoms): 124 to 1,197 s each on 16 vCPUs (AMD EPYC, Intel Xeon).", "HSE06 single point, 4 runs (163 atoms): 412 to 1,347 s each on 16 vCPUs (AMD EPYC, Intel Xeon)."]}